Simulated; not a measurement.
{"formula": "K2PdBrF3", "space_group": "Amm2", "property": "band gap", "method": {"name": "HSE06, without phonons or spin–orbit coupling, but for the values that name the coupling", "program": "dft", "known_error": "We have no test on such crystals, and in our tests on nine compounds of Pd, Pt or Ir without moments, none an oxide, fluoride or chloride, HSE06 missed the measured gap by 0.3 eV on average, either way."}, "notes": ["If this gap lies between the filled and the empty d levels of Pd, excitations within that shell can absorb light far below it.", "Coordinates of k are in the reciprocal axes of the conventional cell."], "structure": {"cell": {"a": 3.655, "b": 10.004, "c": 7.706}, "sites": [["K", "4d", 0, 0.2052, 0], ["Pd", "2b", 0.5, 0, 0.289], ["Br", "2b", 0.5, 0, 0.5997], ["F", "2b", 0.5, 0, 0.0266], ["F", "4e", 0.5, 0.1974, 0.2786]], "relaxed_in": "r²SCAN", "starting_structure": "a calculated one, made by putting other elements into a structure from the Materials Project or the Crystallography Open Database and relaxing it with the learned potential PET-OMat"}, "values": {"band_gap_eV": 2.57, "gap_type": "indirect, but nearly direct", "valence_top_at": "Γ", "conduction_bottom_at": "zone-boundary point k = (0, 1, 0)", "least_direct_gap_eV": 2.58, "least_direct_gap_at": "zone-boundary point k = (0, 1, 0)", "band_gap_with_spin_orbit_eV": 2.55}, "ground_state": {"method": "r²SCAN", "program": "dft", "energy_above_hull_meV_per_atom": 5, "band_gap_eV": 1.34, "magnetic_order": "none"}, "notes_on_the_results": {"notes": ["The gap with spin–orbit coupling is HSE06's, less the 0.02 eV that the coupling takes from the gap in r²SCAN on this structure.", "The remaining notes are on the crystal's structure and ground state.", "The crystal lies 5 meV per atom above another structure of this formula, one from our own calculations in space group Cmcm."]}, "run_times": {"this_property": ["HSE06 single point with band energies (7 atoms, 128 k-points, bands at 1 k-point): 19 s on 16 vCPUs (Intel Xeon).", "r²SCAN+SOC single point with band energies (7 atoms, 72 k-points, with a search for the band edges over many further k-points): 12 s on 16 vCPUs (Intel Xeon).", "Together these used 8.3 vCPU-minutes.", "Of these, the runs added for a study of the band edges with spin–orbit coupling (methods run: r²SCAN+SOC) used 3.2 vCPU-minutes.", "A calculation may also rest on runs that weren't added for it."]}}